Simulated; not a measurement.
{"material": "amorphous Sc₀.₉Ga₀.₁O₁.₅ on GaN", "family": "amorphous insulators on GaN and silicon carbide", "design": {"channel": "GaN", "host": "Sc", "guest": "Ga", "share": 0.1, "nitrogen": 0}, "what": "one periodic stack of amorphous Sc₀.₉Ga₀.₁O₁.₅ and GaN(0001), with two interfaces", "formula": "Ga125Sc41H18N120O78", "method": "Quenched from the melt with the learned potential PET-MAD, and partly relaxed in r²SCAN with the channel's inner planes held. The barriers use this stack's line-up, HSE06 edges for the channel, and dielectric-dependent PBE0 edges for the vibrating glass. The channel is two mirrored halves, whose backs are capped with hydrogen and face each other across a gap.", "check_against_measurements": {"summary": "Barriers for holes were compared with 18 photoemission values from three groups, mostly of simple oxides on GaN. A change of insulator within one group's values was 0.63 eV off, against 1.03 eV for predicting no change, but among the metal oxides alone it was hardly better than predicting no change. Barriers for electrons failed the same check (1.6 eV off, no better than no change), and oxynitrides, the interface's own dipole and the other properties are unchecked.", "properties": {"barrier for holes": {"bar": "missed, with an error in a change of 0.63 eV, where 0.5 was allowed and predicting no change gives 1.03", "least_change_taken_as_resolved": "0.65 eV"}}, "failed": {"barrier for electrons": "an error in a change of 1.63 eV, against a bar of 0.50 and 1.60 for predicting no change"}}, "known_limit": "Against 12 measured cases on GaN and SiC, ten of this method's conduction edges were within about 0.8 eV, as often high as low. MgO's was about 3 eV too low, and that of an oxide of Al and Ti 1.5 eV too high. So a change in the barrier for electrons between insulators was no better than predicting none.", "caveats": ["By our own rule, a cell is partly crystallised if its cations' strongest Bragg peak is over half a perfect crystal's. Glassy ones have 0.15 to 0.4 of it, and some lie between.", "The hybrid's gaps of these glasses can miss those of real films by about 2 eV either way. Silica's is 9.9 eV against a measured 8.9 (Afanas'ev and Stesmans, 2000), and MgO's barriers on GaN are 2.3 eV for holes and 0.1 for electrons, against a measured 1.2 and 2.8 (Supardan and colleagues, 2019)."], "quench_ps": 13.8, "partly_crystallised": false, "strongest_bragg_peak_of_the_cations": 0.345, "barriers_ev": {"electrons": 1.675, "holes": 1.08}, "r2scan_gap_at_one_k_point_ev": 2.235, "largest_force_left_ev_angstrom": 0.153, "structure_from_learned_potential": {"lattice_angstrom": [[9.567, 5.524, 0.0], [-9.567, 5.524, 0.0], [0.0, 0.0, 46.563]], "sites_fractional": [["Ga", 0.0041, 0.4999, 0.6024], ["Ga", 0.1722, 0.8354, 0.6007], ["Ga", 0.0049, 0.0001, 0.6022], ["Ga", 0.1717, 0.3341, 0.6025], ["Ga", 0.3386, 0.6671, 0.602], ["Ga", 0.3387, 0.1682, 0.6024], ["Ga", 0.5031, 0.4995, 0.6031], ["Ga", 0.671, 0.8337, 0.6019], ["Ga", 0.505, 0.0009, 0.6013], ["Ga", 0.6708, 0.3353, 0.6033], ["Ga", 0.8363, 0.6629, 0.6042], ["Ga", 0.8394, 0.1691, 0.602], ["N", 0.171, 0.6663, 0.5884], ["N", 0.3395, 0.0034, 0.5879], ["N", 0.171, 0.1673, 0.589], ["N", 0.3369, 0.4998, 0.5887], ["N", 0.5044, 0.8339, 0.5885], ["N", 0.5044, 0.3342, 0.5888], ["N", 0.6704, 0.6654, 0.5894], ["N", 0.838, 0.0014, 0.5888], ["N", 0.6712, 0.1691, 0.5888], ["N", 0.8371, 0.4996, 0.5893], ["N", 0.0015, 0.8311, 0.589], ["N", 0.0064, 0.335, 0.5885], ["Ga", 0.1671, 0.6661, 0.5467], ["Ga", 0.3343, 0.0008, 0.5464], ["Ga", 0.1672, 0.1669, 0.5469], ["Ga", 0.3339, 0.4998, 0.5469], ["Ga", 0.5004, 0.8332, 0.5466], ["Ga", 0.5006, 0.3335, 0.547], ["Ga", 0.6673, 0.6662, 0.5472], ["Ga", 0.8339, 0.0004, 0.5468], ["Ga", 0.6673, 0.1675, 0.5469], ["Ga", 0.8336, 0.5, 0.5472], ["Ga", 0.9996, 0.8326, 0.547], ["Ga", 0.001, 0.3337, 0.5467], ["N", 0.0, 0.5, 0.533], ["N", 0.1667, 0.8333, 0.533], ["N", 0.0, 0.0, 0.533], ["N", 0.1667, 0.3333, 0.533], ["N", 0.3333, 0.6667, 0.533], ["N", 0.3333, 0.1667, 0.533], ["N", 0.5, 0.5, 0.533], ["N", 0.6667, 0.8333, 0.533], ["N", 0.5, 0.0, 0.533], ["N", 0.6667, 0.3333, 0.533], ["N", 0.8333, 0.6667, 0.533], ["N", 0.8333, 0.1667, 0.533], ["Ga", 0.0, 0.5, 0.491], ["Ga", 0.1667, 0.8333, 0.491], ["Ga", 0.0, 0.0, 0.491], ["Ga", 0.1667, 0.3333, 0.491], ["Ga", 0.3333, 0.6667, 0.491], ["Ga", 0.3333, 0.1667, 0.491], ["Ga", 0.5, 0.5, 0.491], ["Ga", 0.6667, 0.8333, 0.491], ["Ga", 0.5, 0.0, 0.491], ["Ga", 0.6667, 0.3333, 0.491], ["Ga", 0.8333, 0.6667, 0.491], ["Ga", 0.8333, 0.1667, 0.491], ["N", 0.1667, 0.6667, 0.4773], ["N", 0.3333, 1.0, 0.4773], ["N", 0.1667, 0.1667, 0.4773], ["N", 0.3333, 0.5, 0.4773], ["N", 0.5, 0.8333, 0.4773], ["N", 0.5, 0.3333, 0.4773], ["N", 0.6667, 0.6667, 0.4773], ["N", 0.8333, 1.0, 0.4773], ["N", 0.6667, 0.1667, 0.4773], ["N", 0.8333, 0.5, 0.4773], ["N", 0.0, 0.8333, 0.4773], ["N", 1.0, 0.3333, 0.4773], ["Ga", 0.1667, 0.6667, 0.4352], ["Ga", 0.3333, 1.0, 0.4352], ["Ga", 0.1667, 0.1667, 0.4352], ["Ga", 0.3333, 0.5, 0.4352], ["Ga", 0.5, 0.8333, 0.4352], ["Ga", 0.5, 0.3333, 0.4352], ["Ga", 0.6667, 0.6667, 0.4352], ["Ga", 0.8333, 1.0, 0.4352], ["Ga", 0.6667, 0.1667, 0.4352], ["Ga", 0.8333, 0.5, 0.4352], ["Ga", 0.0, 0.8333, 0.4352], ["Ga", 1.0, 0.3333, 0.4352], ["N", 0.0, 0.5, 0.4215], ["N", 0.1667, 0.8333, 0.4215], ["N", 0.0, 0.0, 0.4215], ["N", 0.1667, 0.3333, 0.4215], ["N", 0.3333, 0.6667, 0.4215], ["N", 0.3333, 0.1667, 0.4215], ["N", 0.5, 0.5, 0.4215], ["N", 0.6667, 0.8333, 0.4215], ["N", 0.5, 0.0, 0.4215], ["N", 0.6667, 0.3333, 0.4215], ["N", 0.8333, 0.6667, 0.4215], ["N", 0.8333, 0.1667, 0.4215], ["Ga", 0.0, 0.5, 0.3795], ["Ga", 0.1667, 0.8333, 0.3795], ["Ga", 0.0, 0.0, 0.3795], ["Ga", 0.1667, 0.3333, 0.3795], ["Ga", 0.3333, 0.6667, 0.3795], ["Ga", 0.3333, 0.1667, 0.3795], ["Ga", 0.5, 0.5, 0.3795], ["Ga", 0.6667, 0.8333, 0.3795], ["Ga", 0.5, 0.0, 0.3795], ["Ga", 0.6667, 0.3333, 0.3795], ["Ga", 0.8333, 0.6667, 0.3795], ["Ga", 0.8333, 0.1667, 0.3795], ["N", 0.1667, 0.6667, 0.3657], ["N", 0.3333, 1.0, 0.3657], ["N", 0.1667, 0.1667, 0.3657], ["N", 0.3333, 0.5, 0.3657], ["N", 0.5, 0.8333, 0.3657], ["N", 0.5, 0.3333, 0.3657], ["N", 0.6667, 0.6667, 0.3657], ["N", 0.8333, 1.0, 0.3657], ["N", 0.6667, 0.1667, 0.3657], ["N", 0.8333, 0.5, 0.3657], ["N", 0.0, 0.8333, 0.3657], ["N", 1.0, 0.3333, 0.3657], ["H", 0.3333, 1.0, 0.3438], ["H", 0.1667, 0.1667, 0.3438], ["H", 0.3333, 0.5, 0.3438], ["H", 0.5, 0.8333, 0.3438], ["H", 0.6667, 0.6667, 0.3438], ["H", 0.6667, 0.1667, 0.3438], ["H", 0.8333, 0.5, 0.3438], ["H", 0.0, 0.8333, 0.3438], ["H", 1.0, 0.3333, 0.3438], ["Ga", 0.9984, 0.5002, 0.0005], ["Ga", 0.1654, 0.8324, 0.0004], ["Ga", 0.9967, 0.9944, 0.9965], ["Ga", 0.1648, 0.3314, 0.0068], ["Ga", 0.3294, 0.6659, 0.0011], ["Ga", 0.333, 0.1648, 0.0006], ["Ga", 0.5033, 0.5015, 0.999], ["Ga", 0.6672, 0.8325, 0.9995], ["Ga", 0.4994, 0.0005, 0.9997], ["Ga", 0.6638, 0.3317, 0.0015], ["Ga", 0.8336, 0.6677, 0.9976], ["Ga", 0.8308, 0.1632, 0.9967], ["N", 0.1637, 0.6653, 0.0146], ["N", 0.3319, 0.9981, 0.0142], ["N", 0.1637, 0.1632, 0.0131], ["N", 0.3341, 0.4993, 0.0132], ["N", 0.4993, 0.8321, 0.0137], ["N", 0.4975, 0.3337, 0.0143], ["N", 0.6677, 0.6666, 0.0135], ["N", 0.8338, 0.0002, 0.0123], ["N", 0.6665, 0.165, 0.0137], ["N", 0.8319, 0.5013, 0.0135], ["N", 0.9985, 0.8313, 0.0135], ["N", 0.9978, 0.3317, 0.0137], ["Ga", 0.1661, 0.6669, 0.0561], ["Ga", 0.3334, 0.9993, 0.0558], ["Ga", 0.1659, 0.1638, 0.0559], ["Ga", 0.3356, 0.5015, 0.0562], ["Ga", 0.5009, 0.834, 0.0555], ["Ga", 0.4999, 0.3336, 0.0558], ["Ga", 0.6677, 0.667, 0.0553], ["Ga", 0.8339, 0.0004, 0.0546], ["Ga", 0.6668, 0.166, 0.0554], ["Ga", 0.8331, 0.5013, 0.0554], ["Ga", 0.9993, 0.8329, 0.0551], ["Ga", 0.9975, 0.3328, 0.0562], ["N", 0.0, 0.5, 0.0695], ["N", 0.1667, 0.8333, 0.0695], ["N", 0.0, 0.0, 0.0695], ["N", 0.1667, 0.3333, 0.0695], ["N", 0.3333, 0.6667, 0.0695], ["N", 0.3333, 0.1667, 0.0695], ["N", 0.5, 0.5, 0.0695], ["N", 0.6667, 0.8333, 0.0695], ["N", 0.5, 0.0, 0.0695], ["N", 0.6667, 0.3333, 0.0695], ["N", 0.8333, 0.6667, 0.0695], ["N", 0.8333, 0.1667, 0.0695], ["Ga", 0.0, 0.5, 0.1116], ["Ga", 0.1667, 0.8333, 0.1116], ["Ga", 0.0, 0.0, 0.1116], ["Ga", 0.1667, 0.3333, 0.1116], ["Ga", 0.3333, 0.6667, 0.1116], ["Ga", 0.3333, 0.1667, 0.1116], ["Ga", 0.5, 0.5, 0.1116], ["Ga", 0.6667, 0.8333, 0.1116], ["Ga", 0.5, 0.0, 0.1116], ["Ga", 0.6667, 0.3333, 0.1116], ["Ga", 0.8333, 0.6667, 0.1116], ["Ga", 0.8333, 0.1667, 0.1116], ["N", 0.1667, 0.6667, 0.1253], ["N", 0.3333, 1.0, 0.1253], ["N", 0.1667, 0.1667, 0.1253], ["N", 0.3333, 0.5, 0.1253], ["N", 0.5, 0.8333, 0.1253], ["N", 0.5, 0.3333, 0.1253], ["N", 0.6667, 0.6667, 0.1253], ["N", 0.8333, 1.0, 0.1253], ["N", 0.6667, 0.1667, 0.1253], ["N", 0.8333, 0.5, 0.1253], ["N", 0.0, 0.8333, 0.1253], ["N", 1.0, 0.3333, 0.1253], ["Ga", 0.1667, 0.6667, 0.1673], ["Ga", 0.3333, 1.0, 0.1673], ["Ga", 0.1667, 0.1667, 0.1673], ["Ga", 0.3333, 0.5, 0.1673], ["Ga", 0.5, 0.8333, 0.1673], ["Ga", 0.5, 0.3333, 0.1673], ["Ga", 0.6667, 0.6667, 0.1673], ["Ga", 0.8333, 1.0, 0.1673], ["Ga", 0.6667, 0.1667, 0.1673], ["Ga", 0.8333, 0.5, 0.1673], ["Ga", 0.0, 0.8333, 0.1673], ["Ga", 1.0, 0.3333, 0.1673], ["N", 0.0, 0.5, 0.1811], ["N", 0.1667, 0.8333, 0.1811], ["N", 0.0, 0.0, 0.1811], ["N", 0.1667, 0.3333, 0.1811], ["N", 0.3333, 0.6667, 0.1811], ["N", 0.3333, 0.1667, 0.1811], ["N", 0.5, 0.5, 0.1811], ["N", 0.6667, 0.8333, 0.1811], ["N", 0.5, 0.0, 0.1811], ["N", 0.6667, 0.3333, 0.1811], ["N", 0.8333, 0.6667, 0.1811], ["N", 0.8333, 0.1667, 0.1811], ["Ga", 0.0, 0.5, 0.2231], ["Ga", 0.1667, 0.8333, 0.2231], ["Ga", 0.0, 0.0, 0.2231], ["Ga", 0.1667, 0.3333, 0.2231], ["Ga", 0.3333, 0.6667, 0.2231], ["Ga", 0.3333, 0.1667, 0.2231], ["Ga", 0.5, 0.5, 0.2231], ["Ga", 0.6667, 0.8333, 0.2231], ["Ga", 0.5, 0.0, 0.2231], ["Ga", 0.6667, 0.3333, 0.2231], ["Ga", 0.8333, 0.6667, 0.2231], ["Ga", 0.8333, 0.1667, 0.2231], ["N", 0.1667, 0.6667, 0.2369], ["N", 0.3333, 1.0, 0.2369], ["N", 0.1667, 0.1667, 0.2369], ["N", 0.3333, 0.5, 0.2369], ["N", 0.5, 0.8333, 0.2369], ["N", 0.5, 0.3333, 0.2369], ["N", 0.6667, 0.6667, 0.2369], ["N", 0.8333, 1.0, 0.2369], ["N", 0.6667, 0.1667, 0.2369], ["N", 0.8333, 0.5, 0.2369], ["N", 0.0, 0.8333, 0.2369], ["N", 1.0, 0.3333, 0.2369], ["H", 0.3333, 1.0, 0.2588], ["H", 0.1667, 0.1667, 0.2588], ["H", 0.3333, 0.5, 0.2588], ["H", 0.5, 0.8333, 0.2588], ["H", 0.6667, 0.6667, 0.2588], ["H", 0.6667, 0.1667, 0.2588], ["H", 0.8333, 0.5, 0.2588], ["H", 0.0, 0.8333, 0.2588], ["H", 1.0, 0.3333, 0.2588], ["Sc", 0.8243, 0.3397, 0.942], ["Sc", 0.4786, 0.813, 0.9426], ["O", 0.6659, 0.014, 0.6915], ["O", 0.5145, 0.1633, 0.6903], ["Ga", 0.0166, 0.841, 0.9406], ["Sc", 0.4716, 0.4997, 0.8315], ["O", 0.9031, 0.4165, 0.7938], ["O", 0.491, 0.677, 0.9118], ["O", 0.4297, 0.3065, 0.857], ["O", 0.0205, 0.5081, 0.6421], ["O", 0.3281, 0.8278, 0.9128], ["Sc", 0.9585, 0.142, 0.8351], ["O", 0.4868, 0.6706, 0.6937], ["Sc", 0.1523, 0.8337, 0.8802], ["Sc", 0.3044, 0.9071, 0.7689], ["O", 0.8511, 0.3501, 0.6874], ["O", 0.6663, 0.3367, 0.6436], ["O", 0.8387, 0.6904, 0.9573], ["Sc", 0.5954, 0.2997, 0.877], ["O", 0.0302, 0.711, 0.6865], ["Sc", 0.0845, 0.0692, 0.7736], ["O", 0.0854, 0.2426, 0.7965], ["O", 0.7782, 0.7344, 0.8957], ["O", 0.3131, 0.6658, 0.9618], ["O", 0.3406, 0.1645, 0.6426], ["Sc", 0.1617, 0.1544, 0.6671], ["O", 0.7949, 0.1491, 0.8105], ["Sc", 0.3384, 0.0068, 0.9364], ["Ga", 0.1197, 0.8386, 0.7148], ["Ga", 0.8833, 0.3705, 0.7268], ["Sc", 0.0768, 0.8384, 0.8173], ["O", 0.0085, 0.9954, 0.6421], ["O", 0.189, 0.5234, 0.688], ["O", 0.2397, 0.0169, 0.797], ["O", 0.3535, 0.668, 0.6421], ["O", 0.8363, 0.1864, 0.9584], ["O", 0.3512, 0.1645, 0.9616], ["Sc", 0.349, 0.0008, 0.6642], ["Sc", 0.9181, 0.241, 0.7749], ["Sc", 0.3198, 0.7262, 0.8228], ["O", 0.7661, 0.1832, 0.7386], ["O", 0.6451, 0.813, 0.9599], ["O", 0.1028, 0.1743, 0.8653], ["Sc", 0.6158, 0.9983, 0.8328], ["Sc", 0.8344, 0.5821, 0.8881], ["Ga", 0.7938, 0.7525, 0.7929], ["O", 0.6725, 0.6793, 0.8251], ["O", 0.1762, 0.7395, 0.7964], ["O", 0.7563, 0.4571, 0.8528], ["O", 0.9445, 0.9294, 0.8087], ["Sc", 0.3855, 0.1615, 0.8258], ["O", 0.2062, 0.0124, 0.6914], ["O", 0.8492, 0.198, 0.6411], ["O", 0.1841, 0.7422, 0.7388], ["Sc", 0.3141, 0.1535, 0.7253], ["Sc", 0.5272, 0.8393, 0.6666], ["O", 0.1743, 0.3311, 0.6434], ["O", 0.2095, 0.8447, 0.6391], ["Sc", 0.8419, 0.8323, 0.66], ["O", 0.4836, 0.9831, 0.9601], ["O", 0.1652, 0.8295, 0.9602], ["O", 0.5821, 0.1681, 0.8412], ["O", 0.1395, 0.9581, 0.7443], ["Sc", 0.001, 0.5865, 0.7685], ["Sc", 0.6701, 0.6754, 0.9349], ["O", 0.4702, 0.8888, 0.7984], ["Sc", 0.3463, 0.4986, 0.6682], ["Sc", 0.2536, 0.1544, 0.8863], ["Sc", 0.8502, 0.046, 0.7148], ["Sc", 0.8241, 0.3398, 0.8313], ["O", 0.2503, 0.0118, 0.8539], ["O", 0.2777, 0.3276, 0.9086], ["O", 0.6619, 0.3345, 0.962], ["O", 0.4002, 0.3515, 0.8026], ["O", 0.7978, 0.8392, 0.702], ["O", 0.8754, 0.5305, 0.7308], ["Sc", 0.1472, 0.6433, 0.9362], ["Sc", 0.8427, 0.5395, 0.6817], ["O", 0.8331, 0.6618, 0.6443], ["Sc", 0.6857, 0.179, 0.6638], ["O", 0.4287, 0.0885, 0.747], ["O", 0.6555, 0.5167, 0.6946], ["O", 0.0406, 0.4139, 0.7486], ["O", 0.521, 0.5039, 0.9595], ["Sc", 0.5631, 0.0549, 0.7251], ["O", 0.2028, 0.7111, 0.8569], ["O", 0.9944, 0.4997, 0.9609], ["O", 0.1692, 0.5313, 0.9047], ["O", 0.3471, 0.5142, 0.8641], ["O", 0.472, 0.8549, 0.7421], ["O", 0.9721, 0.7709, 0.8559], ["O", 0.7805, 0.9794, 0.852], ["O", 0.4776, 0.8213, 0.8527], ["Sc", 0.6367, 0.6609, 0.7179], ["O", 0.4835, 0.4781, 0.6424], ["O", 0.3483, 0.8326, 0.6872], ["O", 0.0153, 0.6964, 0.912], ["O", 0.0075, 0.1718, 0.6895], ["O", 0.4469, 0.1744, 0.908], ["O", 0.164, 0.974, 0.9114], ["Sc", 0.3148, 0.6736, 0.7207], ["O", 0.377, 0.5899, 0.8049], ["Sc", 0.0134, 0.3395, 0.6662], ["Sc", 0.346, 0.6984, 0.8838], ["Sc", 0.8062, 0.8162, 0.8565], ["Sc", 0.5042, 0.7418, 0.7733], ["O", 0.3362, 0.3112, 0.6902], ["Sc", 0.2794, 0.3977, 0.7772], ["Sc", 0.5038, 0.3295, 0.9403], ["O", 0.0065, 0.9831, 0.9583], ["O", 0.9752, 0.3215, 0.853], ["O", 0.2431, 0.2375, 0.7521], ["O", 0.6797, 0.8362, 0.6418], ["O", 0.5868, 0.4742, 0.9047], ["O", 0.7692, 0.3791, 0.9042], ["Ga", 0.4296, 0.4935, 0.8989], ["Sc", 0.1775, 0.677, 0.6621], ["O", 0.5216, 0.0053, 0.6417], ["Sc", 0.1396, 0.3676, 0.8804], ["Sc", 0.5117, 0.3441, 0.668], ["O", 0.9236, 0.0685, 0.7537], ["O", 0.6775, 0.7324, 0.762], ["O", 0.9228, 0.6977, 0.7881], ["O", 0.3805, 0.575, 0.7483]]}, "structure_after_r2scan": {"lattice_angstrom": [[9.567, 5.524, 0.0], [-9.567, 5.524, 0.0], [0.0, 0.0, 46.563]], "sites_fractional": [["Ga", 0.0014, 0.5007, 0.6024], ["Ga", 0.1708, 0.8358, 0.6007], ["Ga", 0.0023, 0.0001, 0.6019], ["Ga", 0.1694, 0.3352, 0.6033], ["Ga", 0.3367, 0.6672, 0.6025], ["Ga", 0.3371, 0.1684, 0.6023], ["Ga", 0.5007, 0.4998, 0.6039], ["Ga", 0.6683, 0.8342, 0.6027], ["Ga", 0.5038, 0.0011, 0.602], ["Ga", 0.6689, 0.3355, 0.6028], ["Ga", 0.8345, 0.666, 0.6005], ["Ga", 0.838, 0.1704, 0.6031], ["N", 0.1691, 0.6661, 0.5886], ["N", 0.3388, 0.0037, 0.5881], ["N", 0.1691, 0.1683, 0.5893], ["N", 0.335, 0.4999, 0.5891], ["N", 0.5026, 0.8342, 0.5888], ["N", 0.503, 0.3353, 0.589], ["N", 0.666, 0.6664, 0.5889], ["N", 0.8353, 0.002, 0.5892], ["N", 0.6701, 0.1693, 0.5891], ["N", 0.8352, 0.4994, 0.5884], ["N", 0.0025, 0.8341, 0.5881], ["N", 0.0043, 0.3358, 0.5889], ["Ga", 0.167, 0.6661, 0.5468], ["Ga", 0.3345, 0.001, 0.5466], ["Ga", 0.1671, 0.1673, 0.5471], ["Ga", 0.3335, 0.4998, 0.5472], ["Ga", 0.5003, 0.8334, 0.5469], ["Ga", 0.5006, 0.3339, 0.5471], ["Ga", 0.6657, 0.6663, 0.547], ["Ga", 0.8333, 0.0004, 0.5471], ["Ga", 0.6672, 0.1673, 0.5471], ["Ga", 0.8335, 0.4994, 0.5466], ["Ga", 0.0004, 0.8336, 0.5464], ["Ga", 0.0008, 0.3337, 0.5471], ["N", 0.0, 0.5, 0.533], ["N", 0.1667, 0.8333, 0.533], ["N", 0.0, 0.0, 0.533], ["N", 0.1667, 0.3333, 0.533], ["N", 0.3333, 0.6667, 0.533], ["N", 0.3333, 0.1667, 0.533], ["N", 0.5, 0.5, 0.533], ["N", 0.6667, 0.8333, 0.533], ["N", 0.5, 0.0, 0.533], ["N", 0.6667, 0.3333, 0.533], ["N", 0.8333, 0.6667, 0.533], ["N", 0.8333, 0.1667, 0.533], ["Ga", 0.0, 0.5, 0.491], ["Ga", 0.1667, 0.8333, 0.491], ["Ga", 0.0, 0.0, 0.491], ["Ga", 0.1667, 0.3333, 0.491], ["Ga", 0.3333, 0.6667, 0.491], ["Ga", 0.3333, 0.1667, 0.491], ["Ga", 0.5, 0.5, 0.491], ["Ga", 0.6667, 0.8333, 0.491], ["Ga", 0.5, 0.0, 0.491], ["Ga", 0.6667, 0.3333, 0.491], ["Ga", 0.8333, 0.6667, 0.491], ["Ga", 0.8333, 0.1667, 0.491], ["N", 0.1667, 0.6667, 0.4773], ["N", 0.3333, 1.0, 0.4773], ["N", 0.1667, 0.1667, 0.4773], ["N", 0.3333, 0.5, 0.4773], ["N", 0.5, 0.8333, 0.4773], ["N", 0.5, 0.3333, 0.4773], ["N", 0.6667, 0.6667, 0.4773], ["N", 0.8333, 1.0, 0.4773], ["N", 0.6667, 0.1667, 0.4773], ["N", 0.8333, 0.5, 0.4773], ["N", 0.0, 0.8333, 0.4773], ["N", 1.0, 0.3333, 0.4773], ["Ga", 0.1667, 0.6667, 0.4352], ["Ga", 0.3333, 1.0, 0.4352], ["Ga", 0.1667, 0.1667, 0.4352], ["Ga", 0.3333, 0.5, 0.4352], ["Ga", 0.5, 0.8333, 0.4352], ["Ga", 0.5, 0.3333, 0.4352], ["Ga", 0.6667, 0.6667, 0.4352], ["Ga", 0.8333, 1.0, 0.4352], ["Ga", 0.6667, 0.1667, 0.4352], ["Ga", 0.8333, 0.5, 0.4352], ["Ga", 0.0, 0.8333, 0.4352], ["Ga", 1.0, 0.3333, 0.4352], ["N", 0.0, 0.5, 0.4215], ["N", 0.1667, 0.8333, 0.4215], ["N", 0.0, 0.0, 0.4215], ["N", 0.1667, 0.3333, 0.4215], ["N", 0.3333, 0.6667, 0.4215], ["N", 0.3333, 0.1667, 0.4215], ["N", 0.5, 0.5, 0.4215], ["N", 0.6667, 0.8333, 0.4215], ["N", 0.5, 0.0, 0.4215], ["N", 0.6667, 0.3333, 0.4215], ["N", 0.8333, 0.6667, 0.4215], ["N", 0.8333, 0.1667, 0.4215], ["Ga", 0.0, 0.5, 0.3795], ["Ga", 0.1667, 0.8333, 0.3795], ["Ga", 0.0, 0.0, 0.3795], ["Ga", 0.1667, 0.3333, 0.3795], ["Ga", 0.3333, 0.6667, 0.3795], ["Ga", 0.3333, 0.1667, 0.3795], ["Ga", 0.5, 0.5, 0.3795], ["Ga", 0.6667, 0.8333, 0.3795], ["Ga", 0.5, 0.0, 0.3795], ["Ga", 0.6667, 0.3333, 0.3795], ["Ga", 0.8333, 0.6667, 0.3795], ["Ga", 0.8333, 0.1667, 0.3795], ["N", 0.1667, 0.6667, 0.3657], ["N", 0.3333, 1.0, 0.3657], ["N", 0.1667, 0.1667, 0.3657], ["N", 0.3333, 0.5, 0.3657], ["N", 0.5, 0.8333, 0.3657], ["N", 0.5, 0.3333, 0.3657], ["N", 0.6667, 0.6667, 0.3657], ["N", 0.8333, 1.0, 0.3657], ["N", 0.6667, 0.1667, 0.3657], ["N", 0.8333, 0.5, 0.3657], ["N", 0.0, 0.8333, 0.3657], ["N", 1.0, 0.3333, 0.3657], ["H", 0.3333, 1.0, 0.3438], ["H", 0.1667, 0.1667, 0.3438], ["H", 0.3333, 0.5, 0.3438], ["H", 0.5, 0.8333, 0.3438], ["H", 0.6667, 0.6667, 0.3438], ["H", 0.6667, 0.1667, 0.3438], ["H", 0.8333, 0.5, 0.3438], ["H", 0.0, 0.8333, 0.3438], ["H", 1.0, 0.3333, 0.3438], ["Ga", 0.9971, 0.5, 0.0007], ["Ga", 0.1637, 0.8324, 0.0004], ["Ga", 0.9954, 0.9943, 0.9966], ["Ga", 0.164, 0.3314, 0.0064], ["Ga", 0.328, 0.6661, 0.0012], ["Ga", 0.3327, 0.1654, 0.0004], ["Ga", 0.5019, 0.5005, 0.9992], ["Ga", 0.6654, 0.8328, 0.9997], ["Ga", 0.4978, 0.0011, 0.9998], ["Ga", 0.6637, 0.3316, 0.0022], ["Ga", 0.8321, 0.6676, 0.9978], ["Ga", 0.8291, 0.1631, 0.9976], ["N", 0.1624, 0.6655, 0.0146], ["N", 0.3304, 0.9982, 0.0142], ["N", 0.1629, 0.1632, 0.013], ["N", 0.3332, 0.4996, 0.0133], ["N", 0.4979, 0.8327, 0.0138], ["N", 0.4969, 0.3335, 0.0146], ["N", 0.6664, 0.6666, 0.0135], ["N", 0.8329, 0.9998, 0.0126], ["N", 0.6648, 0.1644, 0.0141], ["N", 0.8313, 0.5018, 0.0137], ["N", 0.9971, 0.8313, 0.0136], ["N", 0.9971, 0.332, 0.0138], ["Ga", 0.1659, 0.667, 0.056], ["Ga", 0.3332, 0.9993, 0.0557], ["Ga", 0.1657, 0.1638, 0.0558], ["Ga", 0.3353, 0.5014, 0.0561], ["Ga", 0.5006, 0.8342, 0.0555], ["Ga", 0.4997, 0.3336, 0.0559], ["Ga", 0.6676, 0.6671, 0.0552], ["Ga", 0.8336, 0.0002, 0.0546], ["Ga", 0.6664, 0.1657, 0.0556], ["Ga", 0.8331, 0.5015, 0.0555], ["Ga", 0.999, 0.8327, 0.0551], ["Ga", 0.9975, 0.3328, 0.0561], ["N", 0.0, 0.5, 0.0695], ["N", 0.1667, 0.8333, 0.0695], ["N", 0.0, 0.0, 0.0695], ["N", 0.1667, 0.3333, 0.0695], ["N", 0.3333, 0.6667, 0.0695], ["N", 0.3333, 0.1667, 0.0695], ["N", 0.5, 0.5, 0.0695], ["N", 0.6667, 0.8333, 0.0695], ["N", 0.5, 0.0, 0.0695], ["N", 0.6667, 0.3333, 0.0695], ["N", 0.8333, 0.6667, 0.0695], ["N", 0.8333, 0.1667, 0.0695], ["Ga", 0.0, 0.5, 0.1116], ["Ga", 0.1667, 0.8333, 0.1116], ["Ga", 0.0, 0.0, 0.1116], ["Ga", 0.1667, 0.3333, 0.1116], ["Ga", 0.3333, 0.6667, 0.1116], ["Ga", 0.3333, 0.1667, 0.1116], ["Ga", 0.5, 0.5, 0.1116], ["Ga", 0.6667, 0.8333, 0.1116], ["Ga", 0.5, 0.0, 0.1116], ["Ga", 0.6667, 0.3333, 0.1116], ["Ga", 0.8333, 0.6667, 0.1116], ["Ga", 0.8333, 0.1667, 0.1116], ["N", 0.1667, 0.6667, 0.1253], ["N", 0.3333, 1.0, 0.1253], ["N", 0.1667, 0.1667, 0.1253], ["N", 0.3333, 0.5, 0.1253], ["N", 0.5, 0.8333, 0.1253], ["N", 0.5, 0.3333, 0.1253], ["N", 0.6667, 0.6667, 0.1253], ["N", 0.8333, 1.0, 0.1253], ["N", 0.6667, 0.1667, 0.1253], ["N", 0.8333, 0.5, 0.1253], ["N", 0.0, 0.8333, 0.1253], ["N", 1.0, 0.3333, 0.1253], ["Ga", 0.1667, 0.6667, 0.1673], ["Ga", 0.3333, 1.0, 0.1673], ["Ga", 0.1667, 0.1667, 0.1673], ["Ga", 0.3333, 0.5, 0.1673], ["Ga", 0.5, 0.8333, 0.1673], ["Ga", 0.5, 0.3333, 0.1673], ["Ga", 0.6667, 0.6667, 0.1673], ["Ga", 0.8333, 1.0, 0.1673], ["Ga", 0.6667, 0.1667, 0.1673], ["Ga", 0.8333, 0.5, 0.1673], ["Ga", 0.0, 0.8333, 0.1673], ["Ga", 1.0, 0.3333, 0.1673], ["N", 0.0, 0.5, 0.1811], ["N", 0.1667, 0.8333, 0.1811], ["N", 0.0, 0.0, 0.1811], ["N", 0.1667, 0.3333, 0.1811], ["N", 0.3333, 0.6667, 0.1811], ["N", 0.3333, 0.1667, 0.1811], ["N", 0.5, 0.5, 0.1811], ["N", 0.6667, 0.8333, 0.1811], ["N", 0.5, 0.0, 0.1811], ["N", 0.6667, 0.3333, 0.1811], ["N", 0.8333, 0.6667, 0.1811], ["N", 0.8333, 0.1667, 0.1811], ["Ga", 0.0, 0.5, 0.2231], ["Ga", 0.1667, 0.8333, 0.2231], ["Ga", 0.0, 0.0, 0.2231], ["Ga", 0.1667, 0.3333, 0.2231], ["Ga", 0.3333, 0.6667, 0.2231], ["Ga", 0.3333, 0.1667, 0.2231], ["Ga", 0.5, 0.5, 0.2231], ["Ga", 0.6667, 0.8333, 0.2231], ["Ga", 0.5, 0.0, 0.2231], ["Ga", 0.6667, 0.3333, 0.2231], ["Ga", 0.8333, 0.6667, 0.2231], ["Ga", 0.8333, 0.1667, 0.2231], ["N", 0.1667, 0.6667, 0.2369], ["N", 0.3333, 1.0, 0.2369], ["N", 0.1667, 0.1667, 0.2369], ["N", 0.3333, 0.5, 0.2369], ["N", 0.5, 0.8333, 0.2369], ["N", 0.5, 0.3333, 0.2369], ["N", 0.6667, 0.6667, 0.2369], ["N", 0.8333, 1.0, 0.2369], ["N", 0.6667, 0.1667, 0.2369], ["N", 0.8333, 0.5, 0.2369], ["N", 0.0, 0.8333, 0.2369], ["N", 1.0, 0.3333, 0.2369], ["H", 0.3333, 1.0, 0.2588], ["H", 0.1667, 0.1667, 0.2588], ["H", 0.3333, 0.5, 0.2588], ["H", 0.5, 0.8333, 0.2588], ["H", 0.6667, 0.6667, 0.2588], ["H", 0.6667, 0.1667, 0.2588], ["H", 0.8333, 0.5, 0.2588], ["H", 0.0, 0.8333, 0.2588], ["H", 1.0, 0.3333, 0.2588], ["Sc", 0.8222, 0.3369, 0.942], ["Sc", 0.4734, 0.815, 0.9428], ["O", 0.6666, 0.0147, 0.6938], ["O", 0.5126, 0.1621, 0.6887], ["Ga", 0.0087, 0.8381, 0.9403], ["Sc", 0.4665, 0.4988, 0.8325], ["O", 0.9071, 0.4316, 0.7973], ["O", 0.4828, 0.675, 0.9128], ["O", 0.418, 0.3036, 0.8577], ["O", 0.0017, 0.5092, 0.6426], ["O", 0.3227, 0.8261, 0.9138], ["Sc", 0.9482, 0.1466, 0.8341], ["O", 0.4619, 0.6687, 0.6946], ["Sc", 0.1381, 0.8294, 0.8795], ["Sc", 0.3119, 0.9007, 0.7703], ["O", 0.8402, 0.3533, 0.6889], ["O", 0.671, 0.3427, 0.6432], ["O", 0.8326, 0.6885, 0.9576], ["Sc", 0.581, 0.293, 0.8767], ["O", 0.0097, 0.6947, 0.6872], ["Sc", 0.0511, 0.0725, 0.7716], ["O", 0.0651, 0.2508, 0.795], ["O", 0.7719, 0.7369, 0.8972], ["O", 0.3088, 0.667, 0.9622], ["O", 0.3367, 0.1643, 0.6423], ["Sc", 0.1559, 0.1526, 0.6656], ["O", 0.7827, 0.1583, 0.8109], ["Sc", 0.3299, 0.0053, 0.9363], ["Ga", 0.0953, 0.8377, 0.7144], ["Ga", 0.8362, 0.3917, 0.7279], ["Sc", 0.0792, 0.8551, 0.8171], ["O", 0.0, 0.9907, 0.6417], ["O", 0.1758, 0.5196, 0.6879], ["O", 0.2397, 0.0165, 0.7949], ["O", 0.3448, 0.6666, 0.6424], ["O", 0.8279, 0.1829, 0.9594], ["O", 0.3527, 0.1674, 0.9616], ["Sc", 0.3432, 0.9996, 0.6643], ["Sc", 0.8922, 0.2564, 0.774], ["Sc", 0.315, 0.7226, 0.8239], ["O", 0.7205, 0.2156, 0.7438], ["O", 0.6386, 0.8123, 0.9605], ["O", 0.0966, 0.1766, 0.8635], ["Sc", 0.607, 0.9995, 0.8328], ["Sc", 0.8172, 0.5762, 0.8897], ["Ga", 0.7873, 0.7543, 0.7954], ["O", 0.6691, 0.681, 0.8274], ["O", 0.1733, 0.7411, 0.7976], ["O", 0.7442, 0.4559, 0.8543], ["O", 0.937, 0.9413, 0.8077], ["Sc", 0.3739, 0.1616, 0.825], ["O", 0.1937, 0.0056, 0.6899], ["O", 0.847, 0.2008, 0.642], ["O", 0.1689, 0.7549, 0.7394], ["Sc", 0.2795, 0.1448, 0.7255], ["Sc", 0.5169, 0.8315, 0.6685], ["O", 0.165, 0.3304, 0.644], ["O", 0.2014, 0.8426, 0.6391], ["Sc", 0.8361, 0.8243, 0.6596], ["O", 0.4776, 0.9837, 0.9604], ["O", 0.1584, 0.8283, 0.9602], ["O", 0.5662, 0.1649, 0.8415], ["O", 0.0802, 0.963, 0.739], ["Sc", 0.0001, 0.5986, 0.7714], ["Sc", 0.6619, 0.6746, 0.9357], ["O", 0.4644, 0.8829, 0.7985], ["Sc", 0.3422, 0.501, 0.6698], ["Sc", 0.2425, 0.1531, 0.8856], ["Sc", 0.846, 0.0242, 0.7129], ["Sc", 0.8171, 0.343, 0.8328], ["O", 0.2354, 0.0086, 0.8524], ["O", 0.2653, 0.3245, 0.9081], ["O", 0.6634, 0.3334, 0.9629], ["O", 0.3875, 0.3461, 0.8039], ["O", 0.8142, 0.8264, 0.7025], ["O", 0.8309, 0.5518, 0.7391], ["Sc", 0.1422, 0.6428, 0.9363], ["Sc", 0.839, 0.5259, 0.6675], ["O", 0.8307, 0.6643, 0.6399], ["Sc", 0.6809, 0.1746, 0.6648], ["O", 0.3922, 0.0701, 0.7433], ["O", 0.6689, 0.508, 0.691], ["O", 0.9994, 0.4312, 0.7467], ["O", 0.5178, 0.4993, 0.9599], ["Sc", 0.5499, 0.0598, 0.7253], ["O", 0.1963, 0.7082, 0.8578], ["O", 0.9903, 0.4974, 0.9612], ["O", 0.1627, 0.529, 0.9053], ["O", 0.3421, 0.5164, 0.8645], ["O", 0.4576, 0.8547, 0.7431], ["O", 0.964, 0.7782, 0.8557], ["O", 0.7723, 0.983, 0.8514], ["O", 0.4703, 0.825, 0.8536], ["Sc", 0.7228, 0.6395, 0.7248], ["O", 0.4779, 0.477, 0.6431], ["O", 0.3387, 0.8328, 0.687], ["O", 0.0055, 0.6924, 0.9121], ["O", 0.004, 0.1666, 0.6894], ["O", 0.4361, 0.171, 0.9079], ["O", 0.155, 0.9707, 0.9111], ["Sc", 0.3018, 0.6741, 0.7207], ["O", 0.3783, 0.5894, 0.8063], ["Sc", 0.0078, 0.3372, 0.6695], ["Sc", 0.3401, 0.6991, 0.8845], ["Sc", 0.8007, 0.8211, 0.8584], ["Sc", 0.4937, 0.7324, 0.7719], ["O", 0.3286, 0.3057, 0.6905], ["Sc", 0.2644, 0.3951, 0.7797], ["Sc", 0.5095, 0.3289, 0.9401], ["O", 0.0018, 0.9813, 0.9584], ["O", 0.9646, 0.3216, 0.8543], ["O", 0.2242, 0.2381, 0.7533], ["O", 0.6738, 0.8331, 0.6428], ["O", 0.5772, 0.4744, 0.9048], ["O", 0.7491, 0.374, 0.906], ["Ga", 0.4187, 0.4913, 0.9], ["Sc", 0.1693, 0.6774, 0.6629], ["O", 0.5186, 0.0055, 0.6422], ["Sc", 0.1337, 0.3681, 0.8799], ["Sc", 0.5067, 0.3416, 0.6689], ["O", 0.89, 0.0801, 0.7525], ["O", 0.6712, 0.7165, 0.7631], ["O", 0.9235, 0.711, 0.7902], ["O", 0.3392, 0.5709, 0.7516]]}, "definitions": "The barrier for holes is the channel's valence edge less the insulator's, and that for electrons is the insulator's conduction edge less the channel's. By our own rule, the glass's valence edge passes over one filled level for every 20 anions, which in oxides usually puts it 0.2 to 0.7 eV under the highest, and with nitrogen can put it further. Its conduction edge passes over up to as many empty levels that are spread over fewer than ten atoms.", "run_times": ["r²SCAN and HSE06 on the channel's crystal (4 atoms): 11 s on 16 vCPUs (Intel Xeon).", "melt, quench and vibrations of the glass with PET-MAD, 6 runs (105 atoms): 1,717 to 2,238 s each on 4 vCPUs (AMD EPYC).", "r²SCAN relaxation of the glass in the DFT code, 6 runs (105 atoms): 118 to 232 s each on 16 vCPUs (AMD EPYC, Intel Xeon).", "levels of the glass in the DFT code, once with HSE06 and twice with dielectric-dependent PBE0, 6 runs (105 atoms): 243 to 508 s each on 16 vCPUs (AMD EPYC, Intel Xeon).", "melt and quench of the insulator on the channel with PET-MAD, 10 runs (292 atoms): 1,080 to 1,748 s each on 16 vCPUs (AMD EPYC).", "r²SCAN relaxation of the stack in the DFT code, 10 runs (382 atoms): 403 to 910 s each on 16 vCPUs (AMD EPYC, Intel Xeon)."]}